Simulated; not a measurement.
{"formula": "Li2AgAsSe4", "space_group": "I-4", "property": "relaxed structure and formation energy", "method": {"name": "r²SCAN+rVV10", "program": "dft"}, "notes": ["A learned potential took the relaxation's first steps, and DFT finished it. No distortion of lower symmetry was looked for, except any that an order of spins or orbitals brings, so the crystal may be unstable against one.", "The hull is built from a list of measured and predicted phases of these elements, in the same method. Most of those were relaxed by a learned potential and then loosely by DFT, which in a few left the potential's cell as it was.", "In our tests the cohesive energies of 22 transition metals missed by 0.4 eV per atom on average, and a compound carries its elements' errors in proportion.", "A label such as Li1 counts that element's sites, in the structure's order.", "The formation energy is relative to bcc Li, fcc Ag, grey As and trigonal Se.", "Our list of phases has no other structure of this formula, so none was compared.", "r²SCAN+rVV10 puts Cu's and Ag's filled d levels too high, so such a compound's gap is typically 0.6 to 1.1 eV too narrow, and can close."], "structure": {"cell": {"a": 5.911, "c": 11.142}, "sites": [["Li", "2a", 0, 0, 0], ["Li", "2c", 0, 0.5, 0.25], ["Ag", "2b", 0, 0, 0.5], ["As", "2d", 0, 0.5, 0.75], ["Se", "8g", 0.2209, 0.2627, 0.8705]], "relaxed_in": "r²SCAN+rVV10", "before_relaxation": {"source": "a calculated one from the Alexandria database", "space_group": "I-4", "cell": {"a": 5.988, "c": 11.387}, "sites": [["Li", "2a", 0, 0, 0], ["Li", "2c", 0, 0.5, 0.25], ["Ag", "2b", 0, 0, 0.5], ["As", "2d", 0, 0.5, 0.75], ["Se", "8g", 0.2225, 0.2636, 0.8704]]}}, "values": {"formation_energy_eV_per_atom": -0.563, "energy_above_hull_meV_per_atom": 53, "cohesive_energy_eV_per_atom": 3.1, "band_gap_eV": 1.22, "gap_is_direct": false, "least_direct_gap_eV": 1.25, "density_g_per_cm3": 4.37, "volume_Å3_per_atom": 24.33, "magnetic_order": "none", "dimensions_of_bonding": 3, "is_polar": false, "nearest_neighbours_Å": {"As–Se": 2.34, "Li–Se": 2.49, "Ag–Se": 2.6}, "neighbours": {"Li1": "4 Se at 2.49 Å [LiSe₄ tetrahedron]", "Li2": "4 Se at 2.63 Å [LiSe₄ tetrahedron, angles 105 to 119°]", "Ag": "4 Se at 2.60 Å [AgSe₄ tetrahedron]", "As": "4 Se at 2.34 Å [AsSe₄ tetrahedron]", "Se": "1 As at 2.34 Å, 2 Li at 2.49 and 2.63 Å and 1 Ag at 2.60 Å"}, "lowest_mixture_of_other_formulas": [{"formula": "LiAsSe2", "space_group": "Cc", "share_of_atoms": 0.5, "formation_energy_eV_per_atom": -0.64, "structure_is_from": "the Materials Project"}, {"formula": "AgSe2", "space_group": "Pa-3", "share_of_atoms": 0.25, "formation_energy_eV_per_atom": -0.088, "structure_is_by_analogy": true}, {"formula": "Li2Se", "space_group": "Fm-3m", "share_of_atoms": 0.188, "formation_energy_eV_per_atom": -1.42, "structure_is_from": "the Materials Project"}, {"formula": "Ag2Se", "space_group": "P2_12_12_1", "share_of_atoms": 0.062, "formation_energy_eV_per_atom": -0.125, "structure_is_from": "the Materials Project"}], "energy_above_that_mixture_meV_per_atom": 53}, "notes_on_the_results": {"notes": ["Through its 4 Se, each Li shares corners with 4 Li (Li–Se–Li 105°), 4 Ag and 4 As. Through its 4 Se, Ag shares corners with 8 Li and 4 As. Through its 4 Se, As shares corners with 8 Li and 4 Ag.", "No moments survive from a start with parallel spins.", "The band gap is indirect, from Γ to the zone-boundary point k = (0.5, 0.5, 0). The least direct gap lies at the zone-boundary point k = (0.5, 0.5, 0). Here k is in the reciprocal axes of the conventional cell."], "on_the_method": {"known_error": "On compounds with a large volume per atom in our tests, it missed measured formation enthalpies by 0.06 eV per atom and volumes by 1.7% on average. Its competing phases and elements may have used any of our builds. Put on one zero, their energies agreed within 0.13 meV per atom in nine of ten, but about one magnetic run in fifty ended in another state."}}, "run_times": {"relaxation_and_ground_state": ["The learned potential PET-MAD, first guess at the structure, which DFT may not use (8 atoms): 9 s on 4 vCPUs (Intel Xeon).", "r²SCAN+rVV10 single point, 2 runs (8 atoms): 13 s (200 k-points) and 18 s (4×4×4 k-mesh, spin-polarised) on 4 vCPUs (Intel Xeon).", "r²SCAN+rVV10 relaxation (8 atoms, 4×4×4 k-mesh, 5 steps): 13 s on 4 vCPUs (Intel Xeon).", "r²SCAN+rVV10 single point with band energies, 2 runs (8 atoms, 4×4×4 k-mesh): 12 s (bands at 19 k-points) and 19 s (bands at 63 k-points) on 4 vCPUs (Intel Xeon).", "Together these used 5.6 vCPU-minutes."]}}